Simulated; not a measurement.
{"formula": "CrZn15", "space_group": "P-6m2", "property": "electric field gradients and quadrupole couplings", "method": {"name": "r²SCAN", "program": "dft", "known_error": "In our tests on 74 crystals, none a known magnet or with a U, 83 quadrupole couplings lay typically 10% from the measured ones, but small ones can be far off, and in four salts with nearly degenerate d orbitals Fe's Mössbauer splittings were mostly 1.6 to 3 times too large."}, "notes": ["The gradients are those of the magnetic state, whose order, uneven filling of the orbitals or slight distortion can give a site a gradient or an asymmetry that the structure's symmetry forbids. An NQR line leaves out the hyperfine field of that order, which would split it.", "The remaining notes are on the crystal's structure and ground state.", "r²SCAN puts the magnetic metals Cr, Fe and Co too low in energy beside many of their compounds, so one that has been made can seem unstable, most of all where that element is among its competing phases.", "r²SCAN can give a metal moments that are too large, or that the real one lacks, and can choose the wrong order."], "caution": "Some of these results are doubtful; see the notes after them.", "structure": {"cell": {"a": 5.483, "c": 8.68}, "sites": [["Cr", "1a", 0, 0, 0], ["Zn", "1b", 0, 0, 0.5], ["Zn", "2h", "1/3", "2/3", 0.2499], ["Zn", "3j", 0.5015, 0.4985, 0], ["Zn", "3k", 0.4997, 0.5003, 0.5], ["Zn", "6n", 0.834, 0.166, 0.2516]], "relaxed_in": "r²SCAN", "starting_structure": "a calculated one from the Alexandria database"}, "values": {"sites": null}, "ground_state": {"method": "r²SCAN", "program": "dft", "energy_above_hull_meV_per_atom": 22, "magnetic_order": "antiferromagnetic"}, "notes_on_the_results": {"notes": ["The gradients are for atoms at rest. Vzz is the tensor's principal value of largest size, in 10²¹ V/m², and η its asymmetry. C_Q is the size of eQVzz/h, for ⁶⁷Zn, which has spin 5/2 and Q = +122 mb (Stone, IAEA, INDC(NDS)-0833, 2021). A site's number counts its element's sites in the structure's order. None is given as a value, since a gradient at Zn didn't settle.", "The gradient at Zn1 didn't settle, since its Vzz of about −0.32 changes by 0.10 on a coarser mesh of k-points.", "The gradient at Zn2 didn't settle, since its Vzz of about −0.54 changes by 0.17 on a coarser mesh of k-points.", "At Zn3, Vzz = −3.92 to −3.67 at right angles to c (towards a neighbouring Cr) and η = 0.04 to 0.09, so ⁶⁷Zn has C_Q = 10.8 to 11.6 MHz and its highest NQR line at 3.24 to 3.47 MHz. A coarser mesh of k-points changes it by 6%.", "At Zn4, Vzz = −1.13 to −0.97 along c and η = 0.37 to 0.77, so ⁶⁷Zn has C_Q = 2.86 to 3.35 MHz and its highest NQR line at 0.785 to 0.979 MHz. A coarser mesh of k-points changes it by 13%.", "At Zn5, Vzz = −1.90 to −1.83 towards a neighbouring Cr and η = 0.29 to 0.32, so ⁶⁷Zn has C_Q = 5.40 to 5.61 MHz and its highest NQR line at 1.59 to 1.66 MHz. A coarser mesh of k-points changes it by 10%.", "Vzz at other sites: Cr +0.35. Vzz at Cr is unsure, since it changes much with the k-points.", "At another element's site that isn't called unsure, a coarser mesh of k-points may change the gradient by up to a quarter, or by 0.04 × 10²¹ V/m² where it is small.", "The remaining notes are on the crystal's structure and ground state.", "A non-collinear magnetic order, of which none was calculated, is likely to be lower."]}, "run_times": {"this_property": ["r²SCAN single point with electric field gradients, 2 runs (32 atoms, spin-polarised): 2.2 min (128 k-points) and 3.4 min (224 k-points) on 16 vCPUs (AMD EPYC)."]}}